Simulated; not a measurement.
{"formula": "AgCdAlTe3", "space_group": "Cm", "property": "self-trapping of a carrier as a small polaron", "of": {"carrier": "electron"}, "method": {"name": "r²SCAN+rVV10 supercell at one k-point, searched from several distortions in PBEsol, with the carrier's self-interaction avoided by taking its energy from an orbital of the distorted, neutral cell and its forces from a run with a twentieth of it, and corrected for the cell's size", "program": "VASP 6.6.1, with our DFT code for the permittivities, and pydefect 0.10.1 for the correction", "known_error": "In 34 cases in oxides and halides, of which only three were free holes, it agreed with measurement on whether a carrier traps itself."}, "notes": ["A starting distortion around a single atom was calculated for Al, and for no other element.", "Only a few of the crystal's bonds and sites were distorted, so a trap elsewhere isn't ruled out.", "The values leave out spin–orbit coupling.", "The remaining notes are on the crystal's structure and ground state.", "r²SCAN+rVV10 puts Cu's and Ag's filled d levels too high, so such a compound's gap is typically 0.6 to 1.1 eV too narrow, and can close."], "structure": {"cell": {"a": 14.828, "b": 4.427, "c": 6.434, "beta": 115.74}, "sites": [["Ag", "2a", 0, 0, 0], ["Cd", "2a", 0.3283, 0, 0.3257], ["Al", "2a", 0.6595, 0, 0.6421], ["Te", "2a", 0.1602, 0, 0.8833], ["Te", "2a", 0.5014, 0, 0.2558], ["Te", "2a", 0.8242, 0, 0.5899]], "relaxed_in": "r²SCAN+rVV10", "starting_structure": "a calculated one, made by putting other elements into a structure from the Materials Project or the Crystallography Open Database and relaxing it with the learned potential PET-OMat"}, "values": {"trapping_energy_eV": 0.0}, "ground_state": {"method": "r²SCAN+rVV10", "program": "our DFT code", "energy_above_hull_meV_per_atom": 20, "magnetic_order": "none"}, "notes_on_the_results": {"notes": ["The supercell has 48 atoms, and its images lie 10.9 Å apart. In that cell, at one mean-value k-point, away from Γ, VASP relaxed one starting distortion with PBEsol, in which it never bound the electron, and then that one with r²SCAN+rVV10. In r²SCAN+rVV10, at that k-point, the undistorted cell's lowest empty orbital is 57% on Te, 30% on Al, 6% on Cd and 6% on Ag, counting only what lies within spheres about the atoms, which would miss much of it if it is s-like.", "No self-trapped electron was found. Held on and around one Al (one with 4 Te neighbours), it costs 0.74 eV more than a free electron at the conduction-band bottom, and is on the verge of spreading out. So the trapping energy is given as 0. A large polaron, wider than the cell, isn't ruled out."]}, "run_times": {"this_property": ["Our DFT code, r²SCAN single point, 2 runs (6 atoms): 5 s (48 k-points) and 29 s (192 k-points) on 4 vCPUs.", "Our DFT code, r²SCAN single point with band energies (6 atoms, 135 k-points, bands at 164 k-points): 17 s on 16 vCPUs (Intel Xeon).", "Our DFT code, r²SCAN single point with band energies (6 atoms, 135 k-points, bands at 21 k-points): 22 s on 4 vCPUs (Intel Xeon Platinum 8488C).", "Our DFT code, r²SCAN DFPT Γ-point phonons, permittivity and Born charges with their ground state (6 atoms, 135 k-points, further k-points of its own for the field's response): 66 s on 16 vCPUs (AMD EPYC).", "pydefect, finite-size charge corrections, 2 runs: 3 to 4 s each on 4 vCPUs (AMD EPYC)."]}}